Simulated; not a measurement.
{"compound": "Fe(C10H14O2)(CO)3", "formula": "C13H14FeO5", "g_per_mol": 306.1, "ligands_with_charges_guessed_from_their_bond_lengths": {"C10H14O2": "CCCC(=O)OC1=CC=CCC1, bound by 4 C", "CO": "[C-]#[O+], bound by 1 C"}, "crystal": "The start is a measured structure (at 100 K, Botov et al., 2013, doi:10.1021/om301233h; COD 4080911). As it's used here, it's in P2_1/c and is made of molecules, with 4 C13H14FeO5 in a primitive cell.", "method": "Plane-wave PAW DFT in VASP 6.6.1, at 520 eV, without spin–orbit coupling. rev-vdW-DF2 relaxed the crystal, with its cell and in its starting symmetry unless a mode at Γ proved clearly unstable, and the free molecule. r²SCAN-D4, r²SCAN+rVV10 and, in all but the dearest crystals, PBE0-D4 are single points on those structures. The compound is taken to stay this crystal and to evaporate whole: melting, other crystal forms, the loss of a ligand and decomposition weren't calculated, so a value doesn't show that it can be sublimed. Each molecule is in a cube that keeps it over 9 Å from its images, with a dipole correction. The crystal's k-mesh is 3×2×1 for its energies, in a primitive cell of 6.4×10.4×20.0 Å, and repeats over at least 10.5 Å for its relaxation. PBE0's exact exchange is cut off at 7 Å in both phases. No larger or smaller molecule was tried in the vapour. Every method shares rev-vdW-DF2's harmonic vibrations. The crystal has no thermal expansion or disorder, which overstates the entropy of sublimation and the pressure. The gas is ideal, with one conformer and any mirror image. Above its melting point the real pressure is the liquid's, which is lower. The vibrations come from finite differences, of 0.007 Å in the gas and 0.007 Å in the crystal, in a cell of 264 atoms at one k-point, with Phonopy and no dipole–dipole correction. Imaginary modes count as real, and none as under 8 cm⁻¹. By our own approximation, each group that can turn has a weak further spring, so that its entropy tends to a free rotor's and doesn't grow without limit.", "known_errors": ["In a check against measurements, rev-vdW-DF2 met our marks for enthalpies and temperatures, but missed our mark for changes between like compounds. They're mostly halides, carbonyls, cyclopentadienyls and β-diketonates, with no amide or alkoxide. Some vibrations, single points and gases' shapes were redone after its first scores.", "On 69 measured crystals the enthalpy's mean error was 13% in rev-vdW-DF2, 13% in r²SCAN-D4, 19% in r²SCAN+rVV10 and 11% in PBE0-D4, with biases of +8%, +3%, +17% and +3%. Part of that is the measurements', as two of one compound differ by 13% on average, in the 39 that have several. In rev-vdW-DF2 the change between 92 like pairs was off by 14 kJ/mol (81% of its mean size), with the right sign in 40 of the 53 changes of 10 kJ/mol or more.", "On 29, the kelvins at which a measured pressure is reached were off by 8%, 12%, 8% and 12%, in that order of methods, and the pressures by a mean 1.0, 1.6, 1.0 and 1.7 powers of ten. For the 16 metal-organics, hypothetical packings included, log10 of the calculated pressure over the measured one averaged +1.2, +1.9, +0.1 and +2.4, and 9 M(acac)3's entropies of sublimation were 12 to 20% too high, which r²SCAN+rVV10's high enthalpies offset.", "Hypothetical packings were off by 24% in 25 enthalpies and 15% in 6 temperatures, in rev-vdW-DF2. The worst temperature, ZrBr4's, was off by -44%.", "A second DFT program, our DFT code, repeated 44 early crystals' static energies on the same structures. It differed by a mean 1.5% in r²SCAN+rVV10, but was always lower in rev-vdW-DF2: by 4 to 7% for compounds with carbon, and by up to 18% for halides.", "In small crystals, 680 eV (six tested) or finer grids (five) moved the static energies by 0.6% at most. Another 3 Å on the least vacuum and the mesh's least repeat (eleven) moved them by up to 0.3%, or 2% in SbI3. A larger cell for the vibrations moved six crystals' entropies by up to 1.6%, and their lowest optical modes by up to 7%, but in 39 whose first cell had forces of over 0.04 eV/Å it moved the entropy by up to 6%, and in 17 of those a low mode by 10 to 58%. ", "For a random 30 early molecules of over 35 atoms, a longer search of the gas's shapes, from another seed, gained at most 0.6 kJ/mol (0.3% of the static energy). "], "spin": {"net_unpaired_electrons": "0", "about": "No other spin of the crystal's own molecule was calculated."}, "sublimation": [{"change": "Fe(C10H14O2)(CO)3, crystal → Fe(C10H14O2)(CO)3, gas", "static_energy_kJ_per_mol": {"rev-vdW-DF2": 111.6, "r²SCAN-D4": 101.3, "r²SCAN+rVV10": 118.7, "PBE0-D4": 92.6, "range": "26.1 kJ/mol, 25% of their mean size"}, "enthalpy_at_298_K_kJ_per_mol": {"rev-vdW-DF2": 106.3, "r²SCAN-D4": 96.0, "r²SCAN+rVV10": 113.4, "PBE0-D4": 87.3, "range": "26.1 kJ/mol, 26% of their mean size"}, "entropy_at_298_K_and_1_bar_J_per_mol_K": 230, "zero_point_change_kJ_per_mol": -3.7}], "vapour_pressure_over_the_crystal": {"°C": [25, 50, 100, 150], "log10_Pa": {"r²SCAN-D4": [1.5, 3.6, 5.1], "r²SCAN+rVV10": [-2.8, -1.3, 1.1, 3.0], "PBE0-D4": [1.7, 2.9, 4.8, 6.2]}, "K_at_which_it_is_133_Pa_(1_Torr)": {"rev-vdW-DF2": 373, "r²SCAN-D4": 337, "r²SCAN+rVV10": 398, "PBE0-D4": 306, "range": "92 K, 26% of their mean size"}}, "parts_of_the_first_static_energy_kJ_per_mol": {"parting_the_rigid_molecules_in_rev-vdW-DF2": 117.2, "their_relaxing_in_the_gas_in_rev-vdW-DF2": -5.6, "the_D4_term_of_r²SCAN-D4": 62.1, "the_D4_term_of_PBE0-D4": 102.7}, "in_rev-vdW-DF2": {"mean_bonds_Å": {"measured": {"Fe–C": 1.954}, "relaxed_crystal": {"Fe–C": 1.95}, "gas": {"Fe–C": 1.949}}, "crystal": {"density_g_per_cm3": 1.579, "short_contacts_between_molecules_Å": {"O···C": 3.04, "H···H": 2.18, "O···H": 2.48, "Fe···C": 4.34}, "lowest_optical_modes_at_Γ_cm-1": "22 22 28 29 30 33 38 43 43 49 49 51", "space_group": "P2_1/c", "hall_symbol": "-P 2ybc", "cell_Å_and_degrees": [6.372, 19.956, 10.945, 90.0, 112.338, 90.0], "fractional_sites": "Fe 0.0779 0.5961 0.2823; O 0.6739 0.5501 0.0626; O 0.2029 0.4753 0.4474; O 0.8951 0.6692 0.4516; O 0.6330 0.7145 0.0903; O 0.9970 0.7470 0.2123; C 0.8296 0.5688 0.1527; C 0.1547 0.5235 0.3822; C 0.9705 0.6383 0.3874; C 0.7666 0.7568 0.1563; C 0.4066 0.8969 0.2291; C 0.7032 0.8259 0.1865; C 0.4845 0.8261 0.2137; C 0.1585 0.6070 0.0292; C 0.0609 0.6757 0.0437; C 0.2605 0.5715 0.1609; C 0.3940 0.6078 0.2771; C 0.3048 0.6711 0.2913; C 0.0937 0.6872 0.1864; H 0.2413 0.8957 0.2397; H 0.3876 0.9281 0.1424; H 0.5283 0.9217 0.3175; H 0.8469 0.8481 0.2683; H 0.6799 0.8569 0.0986; H 0.5109 0.7970 0.3041; H 0.3510 0.8001 0.1321; H 0.0261 0.5750 0.9589; H 0.2924 0.6128 0.9889; H 0.1478 0.7163 0.0128; H 0.8791 0.6792 0.9821; H 0.3064 0.5191 0.1563; H 0.5422 0.5866 0.3551; H 0.3804 0.7030 0.3782"}, "gas": {"Fe(C10H14O2)(CO)3": {"search": "The learned potential OrbMol-v2 relaxed 40 shaken starts, with any groups turned, and no other isomer tried. DFT relaxed the shape that it has in the crystal's start, and the potential's lowest. The second ended lower, by 1.7 kJ/mol.", "ligand_atoms_at_bonding_distance": "Fe has 7 C", "dipole_D": 4.25, "symmetry_within_0.3_Å": {"symmetry_number": 1, "is_chiral": true}, "lowest_modes_cm-1": "32 37 46 64 82 87 91 96 110 117 123 155", "structure_Å": "Fe 0.586 -1.078 -0.389; O 2.118 1.147 -1.527; O 1.273 -3.181 -2.322; O -2.058 -0.602 -1.566; O -0.367 2.354 0.140; O -1.124 0.680 1.498; C 1.482 0.280 -1.090; C 0.994 -2.351 -1.555; C -1.009 -0.811 -1.107; C -1.240 1.888 0.847; C -3.305 2.961 -1.247; C -2.575 2.523 1.151; C -2.984 3.572 0.117; C 2.544 -0.269 1.734; C 1.297 0.590 2.020; C 2.188 -1.499 0.923; C 1.011 -2.251 1.237; C -0.137 -1.465 1.495; C 0.084 -0.054 1.384; H -3.619 3.736 -1.963; H -4.121 2.224 -1.170; H -2.428 2.450 -1.670; H -3.332 1.726 1.244; H -2.485 2.975 2.156; H -2.172 4.309 0.016; H -3.864 4.113 0.503; H 3.297 0.321 1.189; H 3.024 -0.587 2.678; H 1.113 0.684 3.106; H 1.418 1.605 1.619; H 3.038 -2.062 0.525; H 0.954 -3.339 1.176; H -1.129 -1.885 1.669"}}}, "run_times": ["r²SCAN single point on a molecule, to choose its spin, in VASP (33 atoms): 71 s on 16 vCPUs (Intel Xeon).", "rev-vdW-DF2 relaxation of a crystal and its cell in VASP (132 atoms): 2,999 s on 16 vCPUs (AMD EPYC).", "rev-vdW-DF2 force constants of a crystal by finite differences in VASP, 10 runs (264 atoms): 3,643 to 7,579 s each on 32 vCPUs (AMD EPYC, Intel Xeon).", "phonons and free energies from the force constants, in Phonopy (132 atoms): 4 s on 4 vCPUs (Intel Xeon).", "single points on a crystal, up to r²SCAN+rVV10, in VASP (132 atoms): 1,322 s on 16 vCPUs (AMD EPYC).", "single points on a crystal, up to PBE0, in VASP (132 atoms): 5,575 s on 32 vCPUs (AMD EPYC).", "rev-vdW-DF2 single point on a molecule in its crystal's shape, in VASP (33 atoms): 197 s on 16 vCPUs (AMD EPYC).", "a search of a molecule's shapes, with the learned potential OrbMol-v2 (33 atoms): 95 s on 8 vCPUs (Intel Xeon).", "rev-vdW-DF2 relaxation of a molecule in VASP, 2 runs (33 atoms): 1,623 to 2,817 s each on 16 vCPUs (AMD EPYC, Intel Xeon).", "rev-vdW-DF2 force constants of a molecule by finite differences in VASP, 4 runs (33 atoms): 1,734 to 2,569 s each on 16 vCPUs (AMD EPYC, Intel Xeon).", "single points on a molecule, up to r²SCAN+rVV10, in VASP (33 atoms): 359 s on 16 vCPUs (AMD EPYC).", "single points on a molecule, up to PBE0, in VASP (33 atoms): 408 s on 16 vCPUs (AMD EPYC)."]}